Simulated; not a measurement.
{"formula": "B4C", "space_group": "Cm", "property": "point defect", "of": {"defect": "As on C's site", "site": ["C", "2a", 0.1965, 0, 0.9945]}, "method": {"name": "DD-RSH-CAM supercell at one k-point, with the atoms relaxed from where r²SCAN left them after a search in PBEsol, and corrected for its size, with r²SCAN's changes of energy in a larger supercell of 315 atoms", "program": "VASP 6.6.1, with our DFT code for the band gap and the permittivities, and pydefect 0.10.1 for the correction", "known_error": "This sort of defect wasn't checked systematically, but donors' levels deeper than 0.1 eV were 0.4 eV from measured ones on average, and anion vacancies' 0.2 eV; those tests had no larger supercell and no relaxation in the hybrid. This method failed a later check on impurities of many sorts, though it would have passed without the cases in Ge. It missed 6 of 24 measured levels, and we allowed at most a fifth. With each missed one put at a band edge, it was off by 19% of the gap on average, and a guess of mid-gap by 28%. That leaves out 82 more, which it hadn't settled or hadn't been run for. Of the 17 in hosts other than Ge it missed 3, and was off by 14%, against that guess's 25%."}, "notes": ["Only the nearest neighbours are listed, so longer bonds may be left out. An element's sites are numbered in the order in which the structure lists them.", "The remaining notes are on the crystal's structure and ground state.", "The gap in r²SCAN is typically 20 to 30% too narrow, by our tests."], "values": {"host_band_gap_eV": 4.03, "stable_charges": [1, -1], "transition_levels": [{"charges": "+1/-1", "above_valence_band_eV": 3.3, "below_conduction_band_eV": 0.72}]}, "structure": {"cell": {"a": 8.753, "b": 5.594, "c": 5.045, "beta": 118.8}, "sites": [["B", "2a", 0, 0, 0], ["B", "2a", 0.1853, 0, 0.6569], ["B", "2a", 0.3835, 0, 0.6313], ["B", "2a", 0.694, 0, 0.8085], ["B", "4b", 0.0249, 0.1625, 0.324], ["B", "4b", 0.1327, 0.2567, 0.1186], ["B", "4b", 0.251, 0.2543, 0.5142], ["B", "4b", 0.3567, 0.161, 0.3041], ["C", "2a", 0.1965, 0, 0.9945], ["C", "2a", 0.5729, 0, 0.9234], ["C", "2a", 0.8176, 0, 0.701]], "relaxed_in": "r²SCAN", "starting_structure": "a calculated one from the Alexandria database"}, "ground_state": {"method": "r²SCAN", "program": "our DFT code", "energy_above_hull_meV_per_atom": 0, "magnetic_order": "none"}, "notes_on_the_results": {"notes": ["Charges from +1 to −1 were calculated, in a supercell of 120 atoms whose images lie 10.1 Å apart. There, at one mean-value k-point, away from Γ, VASP relaxed 41 defect structures with PBEsol, and then, with r²SCAN, the best at each charge that the defect held. A relaxation stops, often at its first step in the second functional, once it is predicted to gain under 4 meV more in the first or 8 meV in the second, and that gain is counted. One that runs out of steps may have up to 50 meV left. The size correction (after Kumagai and Oba) uses a static permittivity of 7.3 to 8.2 by axis. Each of three sites of C had its own search through the charges. The numbers here are for the site C1, on which the defect costs least in r²SCAN, to within 0.05 eV, at a charge of −1.", "VASP then relaxed the perfect cell and three of the defect's structures in DD-RSH-CAM, on the same lattice. The perfect cell's atoms hardly moved. The valence-band top is the perfect cell's highest level, moved by r²SCAN's step from its k-point to the true top. The gap of 4.03 eV is DD-RSH-CAM's by our DFT code on r²SCAN's structure, less the 0.01 eV by which relaxing narrowed it at the cell's k-point. DD-RSH-CAM's share of exact exchange falls from 100% at short range to 15% at long range, which is the inverse of the crystal's electronic permittivity, and is half way between at 0.3 Å.", "With r²SCAN, VASP also relaxed the states that are stable or nearly so in a larger supercell, of 315 atoms whose images lie 13.3 Å apart, and corrected them likewise. That changed their energies by −0.11 eV at +1, −0.04 eV at 0 and +0.05 eV at −1. DD-RSH-CAM wasn't run in that cell, and its energies at those charges are given the same changes.", "As the Fermi level rises through the gap, the defect's charge goes from +1 to −1. (+1/−1) lies 3.30 eV above the valence-band top and 0.72 eV below the conduction-band bottom. It takes more than one electron at once (negative U), and there the charge 0 lies 0.32 eV higher.", "Counting from the valence-band top, the study from r²SCAN's energies, in HSE06's gap of 3.8 eV, has (+1/−1) at 3.18 eV. That puts (+1/−1) 0.62 eV below HSE06's conduction-band bottom.", "At a charge of +1, it has 6 B at 1.86 to 2.03 Å, where C had 6 B at 1.66 to 1.76 Å. At a charge of −1, it has 6 B at 1.91 to 2.15 Å, where C had 6 B at 1.66 to 1.76 Å, and lies 0.3 Å off the site, and one B atom has moved 0.7 Å away from the defect's site.", "The defect's own relaxation in DD-RSH-CAM gained 0.02 eV at +1, 0.01 eV at 0 and 0.02 eV at −1.", "The following capture's numbers are only for information, and aren't settled, since one of its two states isn't counted as stable. At a charge of −1 the defect can capture a hole from the valence-band top, which frees 2.98 eV. The atoms then move, by 2.9 amu^½ Å in mass-weighted distance, and give 0.65 eV to phonons, so the emission peaks at 2.33 eV. Of that relaxation, 0.04 eV is the correction for the cell's size, mostly for the ions' polarisation beyond it. The motion and its forces are only those within the cell. By the forces that set off that motion, the phonons' mean energy is 72 meV, and so the Huang–Rhys factor is 9.0. That makes the band 0.51 eV wide at half its height in the cold, and 0.54 eV at 300 K. The two states' parabolas cross 2.1 eV up, which is the classical barrier to capture without light. Any error in DD-RSH-CAM's gap passes into these energies. This capture is at the level (0/−1), 2.98 eV above the valence-band top and 1.05 eV below the conduction-band bottom. That isn't among the levels above, since the state at a charge of 0 misses being stable by 0.32 eV where it comes nearest. In that state, with one unpaired electron, it has 6 B at 1.86 to 2.07 Å, where C had 6 B at 1.66 to 1.76 Å.", "The levels on the other sites are only for information, and are from r²SCAN's energies in the first supercell, counted from HSE06's valence-band top. On C2 it costs 1.54 eV more in mid-gap, and has (+1/0) at 2.78 eV; (0/−1) at 3.62 eV. On C3 it costs 1.93 eV more in mid-gap, and has (+1/0) at 2.64 eV; (0/−1) at 3.42 eV.", "The functionals r²SCAN, HSE06 and DD-RSH-CAM agree that this defect can turn positive (a donor level) or negative (an acceptor level), and that it is stable at a charge of +1 and −1. A level counts here however deep it is, and needn't dope the crystal. The one level that can be compared is (+1/−1): r²SCAN, HSE06 and DD-RSH-CAM put it 84%, 84% and 82% of the way up their gaps, and differ by 2% of the gap. These results aren't independent: each hybrid starts from r²SCAN's structures and spins and tries no other charge, and r²SCAN takes HSE06's band edges."]}, "run_times": {"this_property": ["Our DFT code, r²SCAN DFPT permittivity and Born charges with their ground state (15 atoms, 80 k-points, further k-points of its own for the field's response): 8 s on 16 vCPUs (AMD EPYC).", "Our DFT code, RPA@r²SCAN dielectric matrix at one q-point with its ground state (15 atoms, 4 k-points, 972 empty bands, 150 eV screening cutoff): 7 s on 16 vCPUs (AMD EPYC).", "Our DFT code, DD-RSH-CAM single point (15 atoms, 60 k-points): 17 s on 16 vCPUs (AMD EPYC).", "Our DFT code, DD-RSH-CAM's screened stand-in single point with band energies (15 atoms, 60 k-points, bands at 4 k-points): 29 s on 16 vCPUs (AMD EPYC).", "Our DFT code, r²SCAN single point (15 atoms, 80 k-points): 5 s on 4 vCPUs (AMD EPYC).", "Our DFT code, HSE06 single point with band energies (15 atoms, 60 k-points, bands at 4 k-points): 23 s on 16 vCPUs (AMD EPYC).", "Our DFT code, r²SCAN single point with band energies (15 atoms, 180 k-points, bands at 4 k-points): 7 s on 4 vCPUs (AMD EPYC).", "Our DFT code, r²SCAN DFPT Γ-point phonons, permittivity and Born charges with their ground state (15 atoms, 80 k-points, further k-points of its own for the field's response): 17 s on 16 vCPUs (AMD EPYC).", "pydefect, finite-size charge corrections, 43 runs: 2 to 4 s each on 4 vCPUs, summing to 94 s.", "Its runs, timed or not, include those on the perfect crystal, and the semilocal search for the defect's structures."]}}